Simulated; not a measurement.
{"material": "HfIr₃ on ZnO(000-1)", "family": "contacts to zinc oxide and gallium oxide", "design": {"semiconductor": "ZnO", "face": "(000-1)", "contact": "HfIr3"}, "name": "HfIr₃ on ZnO(000-1)", "semiconductor": "ZnO", "semiconductor_face": "(000-1)", "contact": "HfIr3", "contact_structure": "relaxed from COD 1522740", "contact_space_group": "Pm-3m", "spin": "none, so any magnetic order is left out", "terminating_element": null, "segregated_element": null, "method": "Periodic cells of alternating semiconductor and contact, each with two interfaces and its own orientation of the contact, which takes the strain. The learned potential PET-MAD chose each cell's endings and arrangement. Our DFT code then relaxed all but the semiconductor's middle in r²SCAN (PAW, 480 eV). A barrier joins r²SCAN's Fermi level to the bulk's HSE06 band edges through the electrostatic potential in that middle, with spin–orbit coupling in the valence edge. It is the named face's, and the interface energy is the mean of that face's and the opposite one's. The interface energy is against the bulk semiconductor and the strained contact, whose strain energy is the learned potential's, at the chemical potentials given, which are in the middle of any range that is left free, and against the pure element for any added atoms. That with no reservoir has each cell at the potentials that favour it least, of those that the two crystals allow. A relaxation has settled once its forces are under 0.12 eV/Å and the next step promises under 0.03 eV, or once they are under 0.35 eV/Å and two steps have gained under 0.03 eV.", "check_against_measurements": {"summary": "This method failed its comparison with measurements on such contacts. Against published electron barriers of 28 contacts on ZnO and β-Ga₂O₃, it was 0.57 eV off (root mean square), and 0.28 eV too low on average. The difference between two contacts was 0.75 eV off, which is worse than the 0.25 eV of predicting none, as it makes barriers vary with the metal far more than measured ones do. Compounds and interface energies are unchecked. That comparison came before the search was made to favour stoichiometric faces, and a rerun of most of its cases was still worse than predicting none. The calculated gaps of ZnO and β-Ga₂O₃ are only 2.50 and 4.19 eV, against a measured 3.35 (as quoted in Allen's thesis, University of Canterbury, 2008) and 4.88 (as quoted by Mock et al., Physical Review B 96, 245205, 2017), so hole barriers are probably too low. So these values are this method's, and aren't known to be a real contact's.", "properties": {}}, "notes": ["on this polar face the barrier is rough, as the potential's slope in the semiconductor's middle is followed in a straight line to the face", "every interface is clean and at 0 K; the search lets the outer 3 to 4 Å of each crystal mix, which for a reactive metal can take up most or all of the contact, as that may be only 11 Å thick", "the search is short and can miss the lowest arrangement, and the barriers have no image lowering or band bending", "the k-mesh is shifted to leave out the zone's centre, so states at a band's very edge aren't sampled; a negative barrier means that the Fermi level lies in the band, and its size is rough", "VASP supplied the band edges' small steps from the k-mesh to the true extrema, and the spin–orbit shift", "in choosing the cells, any more or less O than a stoichiometric face has was priced at whichever end of the semiconductor's range of chemical potentials favours it least", "the search could add or remove outer atoms, so the element that meets the contact needn't be the one that usually ends this face"], "caution": "Some of these results are doubtful; see the notes after them.", "electron_barrier_eV": 0.01, "hole_barrier_eV": 2.49, "hse06_band_gap_eV": 2.5, "interface_energy_J_per_m2": -0.27, "interface_energy_with_no_reservoir_J_per_m2": 1.71, "values_are": "means over the cells", "cells_without_a_result": 0, "barrier_standard_error_eV": 0.27, "barrier_standard_error_is": "from the 0.27 eV by which such a contact's cells usually scatter", "chemical_potentials_against_the_elements_eV": {"Zn": -1.64, "O": -1.64, "Hf": -1.7, "Ir": -0.57}, "cells": [{"contact_face": "(111)", "contact_strains_percent": [0.6, 0.6], "area_angstrom2": 27.3, "formula": "Hf8Ir15O27Zn26", "electron_barrier_eV": 0.01, "hole_barrier_eV": 2.49, "interface_energy_J_per_m2": -0.27, "rough_electron_barrier_at_the_opposite_face_eV": -0.42, "k_mesh": [6, 6, 1], "largest_force_eV_per_angstrom": 0.054, "relaxation_settled": true, "thickest_mixed_layer_angstrom": 0.3, "contact_atoms": 23, "contact_atoms_over_3.6_angstrom_from_the_semiconductors": 13, "structure_from_the_learned_potential": {"lattice_angstrom": [[4.858, 2.805, 0.0], [-4.858, 2.805, 0.0], [0.115, -0.169, 37.08]], "species": ["Ir", "Ir", "Ir", "Hf", "Zn", "Zn", "O", "Hf", "O", "O", "O", "Zn", "Zn", "O", "O", "Zn", "Zn", "Zn", "Zn", "O", "O", "O", "Zn", "Zn", "Zn", "O", "O", "O", "Zn", "Zn", "Zn", "O", "O", "O", "Zn", "Zn", "Zn", "O", "O", "O", "Zn", "Zn", "Zn", "O", "O", "O", "Zn", "Zn", "Zn", "O", "O", "O", "Zn", "Zn", "Zn", "O", "O", "Hf", "Hf", "O", "Hf", "Ir", "Ir", "Ir", "Ir", "Ir", "Ir", "Hf", "Ir", "Hf", "Ir", "Ir", "Ir", "Hf", "Ir", "Ir"], "cartesian_positions_angstrom": [[0.697, 4.476, -13.304], [0.667, 1.699, -13.287], [-1.766, 3.097, -13.414], [3.135, 3.085, -13.5], [0.116, 0.125, -11.11], [1.489, 2.893, -11.091], [-1.634, 0.967, -10.209], [-1.611, 2.877, -10.868], [-0.03, 3.807, -10.065], [1.67, 0.989, -10.047], [-1.613, 2.792, -7.547], [0.017, 3.764, -8.068], [1.608, 0.956, -8.058], [1.633, 2.828, -7.509], [-4.869, 2.826, -7.508], [-1.619, 0.915, -8.155], [-1.617, 2.803, -5.532], [-0.004, 0.009, -5.505], [1.624, 2.814, -5.504], [1.625, 0.938, -4.928], [-1.618, 0.945, -4.916], [-0.003, 3.745, -4.927], [1.619, 0.935, -2.929], [-1.619, 0.935, -2.929], [0.0, 3.74, -2.929], [-1.619, 2.805, -2.296], [0.0, 0.0, -2.296], [1.619, 2.805, -2.296], [-1.619, 2.805, -0.316], [0.0, 0.0, -0.316], [1.619, 2.805, -0.316], [1.619, 0.935, 0.316], [-1.619, 0.935, 0.316], [0.0, 3.74, 0.316], [1.619, 0.935, 2.296], [-1.619, 0.935, 2.296], [0.0, 3.74, 2.296], [-1.619, 2.805, 2.929], [0.0, 0.0, 2.929], [1.619, 2.805, 2.929], [-1.624, 2.802, 4.896], [0.003, -0.003, 4.896], [1.618, 2.797, 4.903], [1.619, 0.929, 5.558], [-1.618, 0.932, 5.536], [-0.003, 3.737, 5.536], [-0.027, 3.742, 7.493], [-1.595, 0.934, 7.494], [-3.239, 3.719, 7.523], [1.617, 2.809, 8.113], [-1.598, 2.789, 8.176], [-0.022, 5.596, 8.18], [1.603, 3.019, 10.038], [-2.024, 2.638, 10.115], [-4.438, 2.666, 10.12], [-0.857, 1.101, 11.152], [-0.761, 3.893, 11.156], [3.147, 2.428, 12.407], [0.072, 2.437, 12.444], [1.609, 0.991, 12.494], [-3.248, 3.002, 14.41], [-0.74, 4.247, 14.663], [-0.907, 1.439, 14.67], [1.61, 2.99, 14.711], [0.816, 1.483, 16.856], [-1.658, 2.894, 16.881], [0.841, 4.357, 16.925], [3.24, 2.864, 17.001], [0.016, 0.102, 19.188], [-0.001, 2.905, 19.112], [2.422, 1.482, 19.205], [-2.427, 1.502, 19.21], [1.603, 2.896, 21.445], [-3.277, 2.895, 21.488], [-0.801, 1.513, 21.43], [-0.806, 4.3, 21.423]]}, "structure_relaxed_in_r2scan": {"lattice_angstrom": [[4.858, 2.805, 0.0], [-4.858, 2.805, 0.0], [0.092, -0.17, 37.066]], "species": ["Ir", "Ir", "Ir", "Hf", "Zn", "Zn", "O", "Hf", "O", "O", "O", "Zn", "Zn", "O", "O", "Zn", "Zn", "Zn", "Zn", "O", "O", "O", "Zn", "Zn", "Zn", "O", "O", "O", "Zn", "Zn", "Zn", "O", "O", "O", "Zn", "Zn", "Zn", "O", "O", "O", "Zn", "Zn", "Zn", "O", "O", "O", "Zn", "Zn", "Zn", "O", "O", "O", "Zn", "Zn", "Zn", "O", "O", "Hf", "Hf", "O", "Hf", "Ir", "Ir", "Ir", "Ir", "Ir", "Ir", "Hf", "Ir", "Hf", "Ir", "Ir", "Ir", "Hf", "Ir", "Ir"], "cartesian_positions_angstrom": [[0.739, 4.474, -13.322], [0.728, 1.658, -13.297], [-1.709, 3.082, -13.412], [3.171, 3.078, -13.506], [0.096, 0.114, -11.141], [1.475, 2.911, -11.146], [-1.645, 0.972, -10.199], [-1.639, 2.871, -10.891], [-0.048, 3.791, -10.084], [1.636, 0.959, -10.064], [-1.622, 2.797, -7.541], [0.01, 3.765, -8.097], [1.596, 0.956, -8.082], [1.623, 2.827, -7.508], [-4.881, 2.826, -7.506], [-1.628, 0.92, -8.177], [-1.621, 2.803, -5.543], [-0.008, 0.008, -5.515], [1.621, 2.814, -5.516], [1.621, 0.938, -4.92], [-1.623, 0.944, -4.908], [-0.007, 3.743, -4.919], [1.619, 0.935, -2.929], [-1.619, 0.935, -2.929], [0.0, 3.74, -2.929], [-1.619, 2.805, -2.296], [0.0, 0.0, -2.296], [1.619, 2.805, -2.296], [-1.619, 2.805, -0.316], [0.0, 0.0, -0.316], [1.619, 2.805, -0.316], [1.619, 0.935, 0.316], [-1.619, 0.935, 0.316], [0.0, 3.74, 0.316], [1.619, 0.935, 2.296], [-1.619, 0.935, 2.296], [0.0, 3.74, 2.296], [-1.619, 2.805, 2.929], [0.0, 0.0, 2.929], [1.619, 2.805, 2.929], [-1.626, 2.811, 4.906], [0.003, 0.006, 4.906], [1.618, 2.8, 4.902], [1.618, 0.939, 5.562], [-1.624, 0.937, 5.53], [0.002, 3.742, 5.531], [-0.006, 3.754, 7.498], [-1.621, 0.948, 7.497], [-3.243, 3.74, 7.542], [1.616, 2.817, 8.172], [-1.591, 2.811, 8.139], [-0.037, 5.617, 8.142], [1.602, 3.187, 10.094], [-2.047, 2.682, 10.084], [-4.448, 2.685, 10.09], [-0.835, 1.051, 11.138], [-0.806, 3.86, 11.122], [3.159, 2.388, 12.424], [0.06, 2.397, 12.403], [1.611, 0.988, 12.565], [-3.254, 2.902, 14.454], [-0.759, 4.22, 14.657], [-0.884, 1.426, 14.647], [1.592, 2.929, 14.682], [0.833, 1.464, 16.867], [-1.645, 2.891, 16.882], [0.831, 4.318, 16.914], [3.25, 2.881, 16.958], [0.018, 0.1, 19.164], [0.009, 2.899, 19.137], [2.435, 1.49, 19.172], [-2.416, 1.5, 19.179], [1.624, 2.887, 21.426], [-3.255, 2.887, 21.469], [-0.791, 1.5, 21.422], [-0.789, 4.298, 21.416]]}}], "notes_on_the_results": {"notes": ["at electron barriers under 0.37 eV the Fermi level is inside r²SCAN's own conduction band, whose electrons may hold the barrier up", "a negative interface energy may mean that the two crystals gain by reacting, or may come from where a free chemical potential was put in its range. The barrier is that of the arrangements found, and another search could give a different one", "the search could add or remove atoms at the chemical potentials given, as if from a reservoir, and the interface energy includes what that gained; had the two crystals been their only source, with pure elements left over, the same cells would give 1.71 J/m², or less if those elements reacted in turn"]}, "run_times": ["structure search with the learned potential PET-MAD, 2 runs (76 to 124 atoms): 328 to 632 s each on 16 vCPUs (AMD EPYC).", "r²SCAN relaxation in our DFT code (76 atoms): 192 s on 16 vCPUs (Intel Xeon).", "r²SCAN single point in our DFT code (76 atoms): 432 s on 16 vCPUs (Intel Xeon)."]}